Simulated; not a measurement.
{"formula": "HoFeGe2", "space_group": "P2_1/m", "property": "magnetic moments under pressure", "method": {"name": "r²SCAN, from cells of slightly less and more volume with the shape and atoms relaxed, at 0 K", "program": "our DFT code", "known_error": "In our tests of r²SCAN on three strongly magnetic metals, the net moment's fall with pressure was within 12% of the measured one in two of them, but three times too small in YFe₂, and in 29 crystals whose d ln m/d ln V was 1 or more, another meta-GGA found no magnetic order in half, and typically differed by a factor of two in the rest; none of those tests used our PAW files with 4f in the core."}, "notes": ["The remaining notes are on the crystal's structure and ground state.", "Ho is calculated as trivalent, with its 4f electrons held in the core, so their moment and levels are left out. Its PAW file is pslibrary's, regenerated with an added f projector that was set by agreement with VASP.", "r²SCAN puts the magnetic metals Cr, Fe and Co too low in energy beside many of their compounds, so one that has been made can seem unstable, most of all where that element is among its competing phases.", "r²SCAN can give a metal moments that are too large, or that the real one lacks, and can choose the wrong order."], "caution": "The crystal's structure or ground state is in some doubt; see the notes after the results.", "values": {"log_moment_slope_with_log_volume": 1.92, "hydrostatic_bulk_modulus_GPa": 94.1}, "structure": {"cell": {"a": 4.304, "b": 4.171, "c": 8.246, "beta": 103.33}, "sites": [["Ho", "2e", 0.1435, 0.25, 0.2162], ["Fe", "2e", 0.3711, 0.25, 0.6231], ["Ge", "2e", 0.414, 0.25, 0.9054], ["Ge", "2e", 0.8018, 0.25, 0.4999]], "relaxed_in": "r²SCAN", "starting_structure": "a calculated one from the Materials Project"}, "ground_state": {"method": "r²SCAN", "program": "our DFT code", "energy_above_hull_meV_per_atom": 89, "magnetic_order_without_4f_moments": "antiferromagnetic"}, "notes_on_the_results": {"notes": ["With 2% less and more volume (steps of 0.02 in ln V), and the shape and atoms relaxed, in the same magnetic order, the pressure changes by +1.98 and −1.79 GPa, which is a bulk modulus of 94.1 GPa. Each 1% of volume changes a by 0.34%, b by 0.30% and c by 0.31%, and the angles too.", "The integral of the spin density's size, which is 0.54 μB per atom, changes by −3.84% when squeezed and by +3.83% when stretched, so d ln m/d ln V is 1.92.", "The remaining notes are on the crystal's structure and ground state.", "The crystal's relaxation began in space group Cmcm with 8 atoms in the primitive cell, and didn't keep that symmetry.", "Against the structure on which the magnetic orders were first compared, the lowest one's relaxation strains the crystal by up to 3.4% and shifts atoms by up to 0.26 Å."]}, "run_times": {"this_property": ["Our DFT code, r²SCAN relaxation in a fixed cell, 9 runs (16 atoms, 300 k-points, spin-polarised): from 53 s (2 steps) to 88 s (6 steps) on 16 vCPUs (AMD EPYC), summing to 9.9 min."]}}